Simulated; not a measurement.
{"series": "Responses to fields and strains: HfO2 with 2n Gd on cation sites and n anion vacancies, in a cell of 32 formula units, as a (111) film at -2% strain", "what_changes": "the number n", "about": "These values are gathered from the members' own records, and the series may have further members that aren't given here. A pair of members is compared in the methods that have both. The methods disagree on it if two put it in opposite orders, each by more than any stated margin, and it's otherwise too close to tell if one is within that margin. Signs are counted likewise. A percentage is null where the mean size is within the margin. Agreement between methods doesn't show that they're right.", "quantities": [{"quantity": "the polar phase's static permittivity normal to the film", "methods_and_checks": ["DFT, for one domain at 0 K, from structures that the learned potential PET-MAD proposed. Each functional has its own relaxations. Against measurements, the static permittivity of stress-free cells in r²SCAN+rVV10 had errors of −31 to +145% (8 values) in HfO2 and its alloys and −11 to +27% (6 values) in ZrO2 and its alloys."], "members": [{"member": "n = 0 (Hf32O64)", "r²SCAN+rVV10": 21.3, "r²SCAN": 21.9, "PBEsol": 22.6, "LDA": 21.4}, {"member": "n = 1 (Hf30Gd2O63)", "r²SCAN+rVV10": 21.4, "r²SCAN": 22.2, "PBEsol": 22.7, "LDA": 21.5}, {"member": "n = 2 (Hf28Gd4O62)", "r²SCAN+rVV10": 22.0, "r²SCAN": 22.7, "PBEsol": 23.4, "LDA": 22.2}], "agreement": {"margin": 0.2, "all methods": {"on_each_member's_sign": {"agree": 3, "disagree": 0}, "on_each_pair's_order": {"agree": 2, "disagree": 0, "too_close_to_tell": 1}}, "r²SCAN against r²SCAN+rVV10": {"on_each_member's_sign": {"agree": 3, "disagree": 0}, "on_each_pair's_order": {"agree": 2, "disagree": 0, "too_close_to_tell": 1}, "mean_difference": 0.7, "mean_absolute_difference_as_percent_of_the_mean_size": 3.2, "mean_absolute_difference_in_changes_between_members_as_percent_of_their_mean_size": 28.6}, "PBEsol against r²SCAN+rVV10": {"on_each_member's_sign": {"agree": 3, "disagree": 0}, "on_each_pair's_order": {"agree": 2, "disagree": 0, "too_close_to_tell": 1}, "mean_difference": 1.33, "mean_absolute_difference_as_percent_of_the_mean_size": 6.2, "mean_absolute_difference_in_changes_between_members_as_percent_of_their_mean_size": 14.3}, "LDA against r²SCAN+rVV10": {"on_each_member's_sign": {"agree": 3, "disagree": 0}, "on_each_pair's_order": {"agree": 2, "disagree": 0, "too_close_to_tell": 1}, "mean_difference": 0.133, "mean_absolute_difference_as_percent_of_the_mean_size": 0.6, "mean_absolute_difference_in_changes_between_members_as_percent_of_their_mean_size": 14.3}}}, {"quantity": "the polar phase's e33, in C/m²", "methods_and_checks": ["DFT, for one domain at 0 K, from structures that the learned potential PET-MAD proposed. Each functional has its own relaxations. Signs are for an axis along the polarisation, as counted from the fluorite structure. This quantity wasn't checked against measurements in HfO2 or ZrO2."], "members": [{"member": "n = 0 (Hf32O64)", "r²SCAN+rVV10": -1.75, "r²SCAN": -1.55, "PBEsol": -1.67, "LDA": -1.88}, {"member": "n = 1 (Hf30Gd2O63)", "r²SCAN+rVV10": -1.72, "r²SCAN": -1.49, "PBEsol": -1.61, "LDA": -1.86}, {"member": "n = 2 (Hf28Gd4O62)", "r²SCAN": -0.99, "PBEsol": -1.09, "LDA": -1.27}]}, {"quantity": "the polar phase's d33 with its plane clamped, in pm/V", "methods_and_checks": ["DFT, for one domain at 0 K, from structures that the learned potential PET-MAD proposed. Each functional has its own relaxations. Signs are for an axis along the polarisation, as counted from the fluorite structure. This quantity wasn't checked against measurements in HfO2 or ZrO2."], "members": [{"member": "n = 0 (Hf32O64)", "r²SCAN+rVV10": -2.49, "r²SCAN": -2.71, "PBEsol": -2.52, "LDA": -2.19}, {"member": "n = 1 (Hf30Gd2O63)", "r²SCAN+rVV10": -3.28, "r²SCAN": -3.59, "PBEsol": -3.21, "LDA": -2.79}, {"member": "n = 2 (Hf28Gd4O62)", "r²SCAN": -2.66, "LDA": -1.99}]}, {"quantity": "the monoclinic phase's static permittivity normal to the film, with its long axis (when stress-free) at about 55° to the film's normal, its twofold axis at about 55° to the film's normal and the normal within its acute angle", "methods_and_checks": ["DFT, for one domain at 0 K, from structures that the learned potential PET-MAD proposed. Each functional has its own relaxations. Against measurements, the static permittivity of stress-free cells in r²SCAN+rVV10 had errors of −31 to +145% (8 values) in HfO2 and its alloys and −11 to +27% (6 values) in ZrO2 and its alloys."], "members": [{"member": "n = 0 (Hf32O64)", "note": "In every method the monoclinic cell lies 29 to 33% of the way from the pure phase to the tetragonal phase, so its permittivity can be far from an undistorted one's.", "r²SCAN+rVV10": 19.1, "r²SCAN": 19.5, "PBEsol": 19.9, "LDA": 19.1}, {"member": "n = 1 (Hf30Gd2O63)", "note": "In every method the monoclinic cell lies 39 to 45% of the way from the pure phase to the tetragonal phase, so its permittivity can be far from an undistorted one's.", "r²SCAN+rVV10": 22.5, "r²SCAN": 22.1, "PBEsol": 22.7}], "agreement": {"margin": 0.2, "all methods": {"on_each_member's_sign": {"agree": 2, "disagree": 0}, "on_each_pair's_order": {"agree": 1, "disagree": 0}}, "r²SCAN against r²SCAN+rVV10": {"on_each_member's_sign": {"agree": 2, "disagree": 0}, "on_each_pair's_order": {"agree": 1, "disagree": 0}, "mean_difference": 0.0, "mean_absolute_difference_as_percent_of_the_mean_size": 1.9, "mean_absolute_difference_in_changes_between_members_as_percent_of_their_mean_size": 23.5}, "PBEsol against r²SCAN+rVV10": {"on_each_member's_sign": {"agree": 2, "disagree": 0}, "on_each_pair's_order": {"agree": 1, "disagree": 0}, "mean_difference": 0.5, "mean_absolute_difference_in_changes_between_members_as_percent_of_their_mean_size": 17.6}}}, {"quantity": "the tetragonal phase's static permittivity normal to the film, with its fourfold axis at about 55° to the film's normal", "methods_and_checks": ["DFT, for one domain at 0 K, from structures that the learned potential PET-MAD proposed. Each functional has its own relaxations. Against measurements, the static permittivity of stress-free cells in r²SCAN+rVV10 had errors of −31 to +145% (8 values) in HfO2 and its alloys and −11 to +27% (6 values) in ZrO2 and its alloys."], "members": [{"member": "n = 1 (Hf30Gd2O63)", "note": "In every method the tetragonal cell has distorted with the cell's own period, and only 11 to 34% of the Hf and Zr that could have eight bonds keep them. That can halve its permittivity. The tetragonal phase's ions don't respond linearly to fields of ±1 MV/cm in r²SCAN+rVV10, so its linear values may hold only for much smaller ones.", "r²SCAN+rVV10": 26.6, "r²SCAN": 22.4, "PBEsol": 24.1, "LDA": 25.3}, {"member": "n = 2 (Hf28Gd4O62)", "note": "In every method the tetragonal cell has distorted with the cell's own period, and only 48 to 67% of the Hf and Zr that could have eight bonds keep them. That can halve its permittivity.", "r²SCAN+rVV10": 32.0, "r²SCAN": 33.7, "PBEsol": 35.0, "LDA": 33.2}], "agreement": {"margin": 0.3, "all methods": {"on_each_member's_sign": {"agree": 2, "disagree": 0}, "on_each_pair's_order": {"agree": 1, "disagree": 0}}, "r²SCAN against r²SCAN+rVV10": {"on_each_member's_sign": {"agree": 2, "disagree": 0}, "on_each_pair's_order": {"agree": 1, "disagree": 0}, "mean_difference": -1.25, "mean_absolute_difference_as_percent_of_the_mean_size": 10.1, "mean_absolute_difference_in_changes_between_members_as_percent_of_their_mean_size": 109.3}, "PBEsol against r²SCAN+rVV10": {"on_each_member's_sign": {"agree": 2, "disagree": 0}, "on_each_pair's_order": {"agree": 1, "disagree": 0}, "mean_difference": 0.25, "mean_absolute_difference_as_percent_of_the_mean_size": 9.4, "mean_absolute_difference_in_changes_between_members_as_percent_of_their_mean_size": 101.9}, "LDA against r²SCAN+rVV10": {"on_each_member's_sign": {"agree": 2, "disagree": 0}, "on_each_pair's_order": {"agree": 1, "disagree": 0}, "mean_difference": -0.05, "mean_absolute_difference_as_percent_of_the_mean_size": 4.3, "mean_absolute_difference_in_changes_between_members_as_percent_of_their_mean_size": 46.3}}}]}